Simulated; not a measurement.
{"formula": "Sc2Fe2Si2C", "space_group": "C2/m", "property": "plasma frequency and Fermi velocity", "method": {"name": "r²SCAN", "program": "The DFT code and BoltzTraP2 26.3.1", "known_error": "In our tests on 28 metals, its plasma frequencies missed the measured ones by 13% in the median and were mostly too high, most of all in the magnets Fe and FeSn, at 1.7 and 2.6 times the measured."}, "notes": ["BoltzTraP2 interpolated the bands from 763 irreducible k-points. The sums over the Fermi surface are at 300 K, without spin–orbit coupling. The plasma frequency is Drude's, unscreened. All electrons are taken to have one mean free path λ, which isn't calculated. Correlations that make electrons heavier are left out.", "These are the figures of the magnetic order that is given, and can change much with that order."], "caution": "The crystal's structure or ground state is in some doubt; see the notes after the results.", "values": {"plasma_frequency_eV": 2.36, "rms_fermi_velocity_1e5_m_per_s": 2.94, "resistivity_times_mean_free_path_1e-16_ohm_m2": 28.1, "lowest_plasma_frequency_eV": 1.72, "highest_plasma_frequency_eV": 2.86, "resistivity_times_mean_free_path_along_best_axis_1e-16_ohm_m2": 18.8, "resistivity_times_mean_free_path_along_worst_axis_1e-16_ohm_m2": 48.3}, "structure": {"cell": {"a": 10.14, "b": 3.766, "c": 6.38, "beta": 128.71}, "sites": [["Sc", "4i", 0.441, 0, 0.7111], ["Fe", "4i", 0.2044, 0, 0.1009], ["Si", "4i", 0.1537, 0, 0.6996], ["C", "2a", 0, 0, 0]], "relaxed_in": "r²SCAN", "starting_structure": "a calculated one, made by putting other elements into a structure from the Materials Project or the Crystallography Open Database and relaxing it with the learned potential PET-OMat"}, "ground_state": {"method": "r²SCAN", "program": "dft", "energy_above_hull_meV_per_atom": 0, "magnetic_order": "antiferromagnetic", "kind_of_order_is_decided_in_this_method": false}, "notes_on_the_results": {"notes": ["The plasma frequency is 2.86 eV along b, 2.36 at 21° from [101] and 1.72 at 11° from [10−1], with a root mean square of 2.36. On their own k-mesh, these sums have 0.33 states per eV and atom at the Fermi level.", "The resistivity times λ is 18.8 × 10⁻¹⁶ Ω m² along b, 30.4 at 22° from [101] and 48.3 at 10° from [10−1], with a harmonic mean of 28.1.", "The remaining notes are on the crystal's structure and ground state.", "The magnetic order is undecided, since the lowest states are too close to rank with confidence. DFT often gives a metal weak moments that the real one lacks, so this one's may not be real."]}, "run_times": {"this_property": ["r²SCAN single point with band energies, 6 runs (14 atoms, 576 k-points, spin-polarised): from 32 s (bands at 112 k-points) to 61 s (bands at 381 k-points) on 16 vCPUs (AMD EPYC), summing to 4.8 min.", "BoltzTraP2, band interpolation and Boltzmann transport, 3 runs (14 atoms, 16 bands): from 6 s (112 irreducible k-points) to 9 s (763 irreducible k-points) on 4 vCPUs (AMD EPYC), summing to 22 s.", "Together these used 78 vCPU-minutes."]}}